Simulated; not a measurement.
{"formula": "Sc2O2(SeO3)", "space_group": "P2_1/c", "property": "lattice thermal conductivity", "of": {"temperature_K": 300}, "method": {"name": "the phonons' Boltzmann equation with three-phonon, four-phonon and isotope scattering, and wave-like tunnelling between branches, on forces from r²SCAN", "program": "The DFT code, phono3py 4.13 and FourPhonon 1.3, with our own scripts for the force constants", "known_error": "In our test of r²SCAN near 300 K on 44 crystals that are bonded in three dimensions, it lay typically 13% above single crystals' measured values and 50% above polycrystals', and one in ten was off by a factor of 2."}, "notes": ["The crystal is taken as perfectly ordered, and any mixing of its elements on one kind of site, as in a solid solution, would usually lower the conductivity, and greatly if their masses differ widely.", "The conductivity is a mean over directions, for the perfect lattice as it is at 0 K, whether or not that survives to this temperature.", "The force constants were fitted to the forces in 70 randomly displaced supercells, with Born charges found by perturbation theory with r²SCAN.", "The strongest bonds set the cubic forces' share, which says little of a loosely held atom.", "The carriers' medians are weighted by the heat that each mode carries, and that of the free path needn't be the product of the other two. These medians follow whichever modes still carry the heat, so more scattering can raise them.", "Branches are counted from the lowest at each wavevector.", "The phonons' mesh has 135 wavevectors, and a listed mode's share of the heat is that of all its equivalent wavevectors together. The modes nearest Γ also stand for the longer waves that the mesh misses, so their shares, and those of the lowest frequencies, depend on the mesh. The four-phonon rates are sampled at random, so the lifetime and share of a mode that is scattered mostly that way can be far off.", "Tunnelling between branches is in the conductivity, and is left out of the shares of the heat and of the medians.", "An element's sites are numbered in the order in which the structure lists them.", "Wavevectors q are in the reciprocal axes of the conventional cell.", "The remaining notes are on the crystal's structure and ground state.", "The gap in r²SCAN is typically 20 to 30% too narrow, by our tests."], "structure": {"cell": {"a": 7.9, "b": 5.277, "c": 11.22, "beta": 113.14}, "sites": [["Sc", "4e", 0.0191, 0.0453, 0.1503], ["Sc", "4e", 0.1984, 0.0199, 0.4989], ["Se", "4e", 0.4047, 0.109, 0.8346], ["O", "4e", 0.0365, 0.7498, 0.5323], ["O", "4e", 0.1118, 0.6386, 0.8209], ["O", "4e", 0.2584, 0.1394, 0.9145], ["O", "4e", 0.2672, 0.2341, 0.6867], ["O", "4e", 0.4531, 0.6473, 0.1008]], "relaxed_in": "r²SCAN", "starting_structure": "a calculated one from the Materials Cloud three-dimensional crystals database, as copied in the data set Massive Atomic Diversity"}, "values": {"conductivity_W_per_m_K": 3.8, "conductivity_by_axis_W_per_m_K": {"a": 3.6, "b": 4.2, "c": 3.4}, "principal_conductivities_W_per_m_K": [3.3, 3.9, 4.2], "isotopically_pure_conductivity_W_per_m_K": 3.8, "conductivity_in_100_nm_grains_W_per_m_K": 2.7, "conductivity_by_axis_within_one_100_nm_grain_W_per_m_K": {"a": 2.6, "b": 2.9, "c": 2.6}, "frequency_below_which_heat_is_carried_in_100_nm_grains_cm-1": {"50%": 67, "90%": 288}, "percent_of_heat_by_the_lowest_three_branches_in_100_nm_grains": 56, "lattice_thermal_diffusivity_mm2_per_s": 1.6, "isochoric_heat_capacity_MJ_per_m3_K": 2.32, "heat_carriers": {"median_free_path_nm": 43, "median_speed_km_per_s": 3.1, "median_lifetime_ps": 12, "percent_of_heat_capacity_that_carries_half_the_heat": 0.49}, "frequency_below_which_heat_is_carried_cm-1": {"50%": 58, "90%": 219}, "percent_of_heat_by_frequency_cm-1": {"0 to 50": 46, "50 to 100": 29, "100 to 150": 9, "150 to 200": 4, "200 to 250": 3, "250 to 300": 2, "300 to 350": 1, "350 to 400": 1, "over 400": 4}, "percent_of_heat_by_branch": {"1": 24, "2": 30, "3": 15, "4": 2, "5": 2, "6": 1, "7 to 96": 25}, "modes_that_carry_the_most_heat": [{"branch": 3, "at": "q = (0, 1/9, 0)", "equivalent_wavevectors": 2, "frequency_cm-1": 43, "speed_km_per_s": 5.2, "lifetime_ps": 31, "percent_of_heat": 4.9}, {"branch": 2, "at": "q = (0, 1/9, 0)", "equivalent_wavevectors": 2, "frequency_cm-1": 26, "speed_km_per_s": 3.6, "lifetime_ps": 57, "percent_of_heat": 4.3}, {"branch": 2, "at": "q = (1/5, 1/9, 0)", "equivalent_wavevectors": 4, "frequency_cm-1": 40, "speed_km_per_s": 3.4, "lifetime_ps": 26, "percent_of_heat": 3.8}, {"branch": 2, "at": "q = (1/5, 0, 0)", "equivalent_wavevectors": 2, "frequency_cm-1": 31, "speed_km_per_s": 3.4, "lifetime_ps": 40, "percent_of_heat": 3.8}, {"branch": 3, "at": "q = (1/5, 0, 0)", "equivalent_wavevectors": 2, "frequency_cm-1": 58, "speed_km_per_s": 5.7, "lifetime_ps": 14, "percent_of_heat": 3.6}, {"branch": 1, "at": "q = (0, 0, 1/3)", "equivalent_wavevectors": 2, "frequency_cm-1": 37, "speed_km_per_s": 3.5, "lifetime_ps": 27, "percent_of_heat": 3.1}, {"branch": 1, "at": "q = (0, 1/9, 1/3)", "equivalent_wavevectors": 4, "frequency_cm-1": 43, "speed_km_per_s": 3.2, "lifetime_ps": 19, "percent_of_heat": 3.0}, {"branch": 2, "at": "q = (0, 1/9, 1/3)", "equivalent_wavevectors": 4, "frequency_cm-1": 46, "speed_km_per_s": 3.1, "lifetime_ps": 19, "percent_of_heat": 2.8}], "heat_capacity_weighted_anharmonic_linewidth_percent_of_frequency": 1.8, "cubic_forces_at_classical_thermal_displacements_percent_of_harmonic": 16, "four_phonon_percent_of_heat_carrying_phonons_scattering": 16, "tunnelling_percent_of_conductivity": 14}, "ground_state": {"method": "r²SCAN", "program": "dft", "energy_above_hull_meV_per_atom": 0, "magnetic_order": "none"}, "notes_on_the_results": {"notes": ["The direction of the lowest principal value lies 23° from c.", "The conductivity would be 20% higher without four-phonon scattering, and unchanged in the relaxation-time approximation.", "Our own correction for the longest sound waves, which phono3py's mesh samples poorly, gives 17% of the conductivity.", "The grains' walls are taken to scatter every phonon. The conductivity in grains includes 0.51 W/(m K) of tunnelling, which was calculated again with the walls' scattering added to the modes' widths. The values by axis within one grain include tunnelling.", "Tunnelling isn't calculated again for the mean values without four-phonon scattering and with one isotope of each element, but is held at 0.51 W/(m K).", "By the fitted force constants, the lowest optical mode at Γ is 84 cm⁻¹, with 41% of its kinetic energy on Se, 32% on O (15% on O5) and 27% on Sc (16% on Sc2 and 11% on Sc1); and the lowest mode of the waves that double the cell, at q = (1/2, 0, 0), is 50 cm⁻¹, with 47% of its kinetic energy on Sc (24% on Sc2 and 22% on Sc1), 40% on O and 13% on Se. A mode can be low because its atoms are heavy, so these shares needn't show which atom is held most loosely.", "A separate calculation of its harmonic spectrum, by frozen waves, found no imaginary mode at its own wavevectors."]}, "run_times": {"this_property": ["Drawing of randomly displaced supercells: 3 s on 4 vCPUs (AMD EPYC).", "r²SCAN single point, 74 runs: from 11 s (96 atoms, 2 k-points) to 61 s (160 atoms, 6 k-points) on 16 vCPUs (AMD EPYC), summing to 32 min.", "r²SCAN DFPT permittivity and Born charges with their ground state (32 atoms, 24 k-points, further k-points of its own for the field's response): 24 s on 16 vCPUs (AMD EPYC).", "phono3py and FourPhonon, phonon Boltzmann transport with three-phonon scattering and randomly sampled four-phonon processes, after a fit of force constants to given forces (32 atoms, 135 three-phonon q-points): 8.9 min on 16 vCPUs (Intel Xeon).", "Together these used 11 vCPU-hours."]}}